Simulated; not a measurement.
{"formula": "Y2MgMnO6", "space_group": "P2_1/c", "property": "lattice thermal conductivity", "of": {"temperature_K": 600}, "method": {"name": "the phonons' Boltzmann equation with three-phonon, four-phonon and isotope scattering but none by spins, and wave-like tunnelling between branches, on forces from r²SCAN+U", "program": "The DFT code, phono3py 4.13 and FourPhonon 1.3, with our own scripts for the force constants", "known_error": "In our test of r²SCAN near 300 K on 44 crystals that are bonded in three dimensions, it lay typically 13% above single crystals' measured values and 50% above polycrystals', and one in ten was off by a factor of 2. None of those was a metal or a magnet, or held hydrogen."}, "notes": ["The crystal is taken as perfectly ordered, and any mixing of its elements on one kind of site, as in a solid solution, would usually lower the conductivity, and greatly if their masses differ widely.", "The conductivity is a mean over directions, for the perfect lattice as it is at 0 K, whether or not that survives to this temperature.", "The force constants were fitted to the forces in 70 randomly displaced supercells, with Born charges found by perturbation theory with PBEsol+U, on the crystal as relaxed in that, with a U of 3.9 eV on Mn.", "The forces are those of the ferromagnetic state that was calculated, at 0 K. Heat that the spins carry is left out, and so is their scattering of phonons. That scattering would lower the lattice's part, above all where the spins are disordered. In our test at 300 K, MnF₂, MnO and MnTe, and NiO and Fe₂O₃ with a U, came out at 0.7 to 1.4 times their measured conductivities, but Cr₂O₃ at 3.4 times.", "The strongest bonds set the cubic forces' share, which says little of a loosely held atom.", "The carriers' medians are weighted by the heat that each mode carries, and that of the free path needn't be the product of the other two. These medians follow whichever modes still carry the heat, so more scattering can raise them.", "Branches are counted from the lowest at each wavevector.", "The phonons' mesh has 315 wavevectors, and a listed mode's share of the heat is that of all its equivalent wavevectors together. The modes nearest Γ also stand for the longer waves that the mesh misses, so their shares, and those of the lowest frequencies, depend on the mesh.", "Tunnelling between branches is in the conductivity, and is left out of the shares of the heat and of the medians.", "The heat capacity and the diffusivity too are the vibrations' alone.", "Wavevectors q are in the reciprocal axes of the conventional cell.", "The remaining notes are on the crystal's structure and ground state.", "In our tests on oxides, the gap in r²SCAN with a U missed measured ones by 0.5 eV on average, and was about as often too wide as too narrow.", "r²SCAN+U can choose the wrong magnetic order, or give one to a crystal that really has none."], "caution": "The crystal's structure or ground state is in some doubt; see the notes after the results.", "values": {"conductivity_W_per_m_K": 3.6, "conductivity_by_axis_W_per_m_K": {"a": 3.6, "b": 3.5, "c": 3.6}, "principal_conductivities_W_per_m_K": [3.5, 3.5, 3.8], "isotopically_pure_conductivity_W_per_m_K": 3.6, "conductivity_in_100_nm_grains_W_per_m_K": 2.9, "conductivity_by_axis_within_one_100_nm_grain_W_per_m_K": {"a": 2.9, "b": 2.8, "c": 2.9}, "frequency_below_which_heat_is_carried_in_100_nm_grains_cm-1": {"50%": 88, "90%": 337}, "percent_of_heat_by_the_lowest_three_branches_in_100_nm_grains": 71, "lattice_thermal_diffusivity_mm2_per_s": 1.0, "isochoric_heat_capacity_MJ_per_m3_K": 3.52, "heat_carriers": {"median_free_path_nm": 25, "median_speed_km_per_s": 3.8, "median_lifetime_ps": 4.6, "percent_of_heat_capacity_that_carries_half_the_heat": 0.39}, "frequency_below_which_heat_is_carried_cm-1": {"50%": 73, "90%": 252}, "percent_of_heat_by_frequency_cm-1": {"0 to 50": 21, "50 to 100": 49, "100 to 150": 13, "150 to 200": 4, "200 to 250": 3, "250 to 300": 1, "300 to 350": 2, "350 to 400": 1, "400 to 450": 1, "over 450": 5}, "percent_of_heat_by_branch": {"1": 25, "2": 26, "3": 26, "4": 3, "5": 1, "6": 1, "7 to 60": 18}, "modes_that_carry_the_most_heat": [{"branch": 3, "at": "q = (1/9, 0, −1/5)", "equivalent_wavevectors": 2, "frequency_cm-1": 60, "speed_km_per_s": 7.1, "lifetime_ps": 12, "percent_of_heat": 4.2}, {"branch": 3, "at": "q = (1/9, 0, 0)", "equivalent_wavevectors": 2, "frequency_cm-1": 64, "speed_km_per_s": 7.2, "lifetime_ps": 10, "percent_of_heat": 3.7}, {"branch": 3, "at": "q = (0, 1/7, 0)", "equivalent_wavevectors": 2, "frequency_cm-1": 61, "speed_km_per_s": 6.7, "lifetime_ps": 9.9, "percent_of_heat": 3.6}, {"branch": 2, "at": "q = (0, 1/7, 0)", "equivalent_wavevectors": 2, "frequency_cm-1": 41, "speed_km_per_s": 4.7, "lifetime_ps": 16, "percent_of_heat": 2.9}, {"branch": 3, "at": "q = (1/9, 1/7, −1/5)", "equivalent_wavevectors": 4, "frequency_cm-1": 88, "speed_km_per_s": 6.9, "lifetime_ps": 4.6, "percent_of_heat": 2.8}, {"branch": 3, "at": "q = (0, 1/7, 1/5)", "equivalent_wavevectors": 4, "frequency_cm-1": 93, "speed_km_per_s": 6.8, "lifetime_ps": 4.6, "percent_of_heat": 2.7}, {"branch": 3, "at": "q = (1/9, 1/7, 0)", "equivalent_wavevectors": 4, "frequency_cm-1": 90, "speed_km_per_s": 6.7, "lifetime_ps": 4.3, "percent_of_heat": 2.5}, {"branch": 2, "at": "q = (0, 0, 1/5)", "equivalent_wavevectors": 2, "frequency_cm-1": 43, "speed_km_per_s": 4.7, "lifetime_ps": 15, "percent_of_heat": 2.4}], "heat_capacity_weighted_anharmonic_linewidth_percent_of_frequency": 3.5, "cubic_forces_at_classical_thermal_displacements_percent_of_harmonic": 18, "four_phonon_percent_of_heat_carrying_phonons_scattering": 10, "tunnelling_percent_of_conductivity": 17}, "structure": {"cell": {"a": 5.242, "b": 5.521, "c": 9.165, "beta": 124.85}, "sites": [["Y", "4e", 0.2319, 0.0665, 0.7488], ["Mg", "2a", 0, 0, 0], ["Mn", "2d", 0.5, 0, 0.5], ["O", "4e", 0.1545, 0.1888, 0.4489], ["O", "4e", 0.2595, 0.7093, 0.444], ["O", "4e", 0.3629, 0.0355, 0.2594]], "relaxed_in": "r²SCAN+U (U = 1.7 eV on Mn)", "starting_structure": "a calculated one from the Alexandria database"}, "ground_state": {"method": "r²SCAN+U", "program": "dft", "energy_above_hull_meV_per_atom": 0, "magnetic_order": "ferromagnetic", "kind_of_order_is_decided_in_this_method": false}, "notes_on_the_results": {"notes": ["The direction of the lowest principal value lies along b.", "The conductivity would be 10% higher without four-phonon scattering, and unchanged in the relaxation-time approximation.", "Our own correction for the longest sound waves, which phono3py's mesh samples poorly, gives 16% of the conductivity.", "The grains' walls are taken to scatter every phonon. The conductivity in grains includes 0.63 W/(m K) of tunnelling, which was calculated again with the walls' scattering added to the modes' widths. The values by axis within one grain include tunnelling.", "Tunnelling isn't calculated again for the mean values without four-phonon scattering and with one isotope of each element, but is held at 0.63 W/(m K).", "By the fitted force constants, the lowest optical mode at Γ is 114 cm⁻¹, with 75% of its kinetic energy on Y and 15% on O; and the lowest mode of the waves that double the cell, at q = (0, 0, 1/2), is 86 cm⁻¹, moving the atoms mostly along a, with 59% of its kinetic energy on Y, 24% on O and 12% on Mn. A mode can be low because its atoms are heavy, so these shares needn't show which atom is held most loosely.", "A separate calculation of its harmonic spectrum, by frozen waves, found no imaginary mode at its own wavevectors.", "The remaining notes are on the crystal's structure and ground state.", "The magnetic order is undecided, since the lowest states are too close to rank with confidence.", "The gap depends on the order: in r²SCAN+U and on the same k-points, another state, with opposed spins and no net moment, has a gap that is 0.16 eV wider."]}, "run_times": {"this_property": ["Drawing of randomly displaced supercells: 2 s on 4 vCPUs (AMD EPYC).", "r²SCAN+U single point, 74 runs (spin-polarised): from 7 s (60 atoms, 6 k-points) to 42 s (100 atoms, 2×2×2 k-mesh) on 16 vCPUs (AMD EPYC), summing to 27 min.", "PBEsol+U single point (20 atoms, 48 k-points, spin-polarised): 17 s on 4 vCPUs (AMD EPYC).", "PBEsol+U single point (20 atoms, 200 k-points, spin-polarised): 12 s on 16 vCPUs (AMD EPYC).", "PBEsol+U relaxation (20 atoms, 48 k-points, spin-polarised, 5 steps): 12 s on 16 vCPUs (AMD EPYC).", "PBEsol+U single point with band energies, 2 runs (20 atoms, 200 k-points, spin-polarised): 17 s (bands at 26 k-points) and 21 s (bands at 116 k-points) on 16 vCPUs (AMD EPYC).", "PBEsol+U DFPT permittivity and Born charges with their ground state (20 atoms, 72 k-points, further k-points of its own for the field's response, spin-polarised): 51 s on 16 vCPUs (AMD EPYC).", "phono3py and FourPhonon, phonon Boltzmann transport with three-phonon scattering and randomly sampled four-phonon processes, after a fit of force constants to given forces (20 atoms, 315 three-phonon q-points): 7.2 min on 16 vCPUs (AMD EPYC).", "Together these used 9.6 vCPU-hours."]}}